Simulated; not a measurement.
{"formula": "MgZnF4", "space_group": "C2/m", "property": "spin–orbit splittings at the band edges", "method": {"name": "r²SCAN with spin–orbit coupling", "program": "dft", "known_error": "In our tests on 11 semiconductors with no atom heavier than tellurium, r²SCAN's split-off energies were typically 5% under the measured ones (in Carrier and Wei, arXiv:cond-mat/0403409), while its gaps are usually too narrow, and its spin splittings have had only one test against measurement (Sakano et al., arXiv:1205.3005)."}, "notes": ["The bands, and so the gap, were made self-consistent with spin–orbit coupling, with no atom moved.", "The crystal has an inversion, which with time reversal keeps every level twofold, so no band's spins are split.", "Coordinates of k are in the reciprocal axes of the conventional cell.", "The remaining notes are on the crystal's structure and ground state.", "The gap of a halide in r²SCAN+rVV10 is typically 25 to 35% too narrow, by our tests."], "values": {"r²SCAN_gap_without_the_coupling_eV": 5.61, "r²SCAN_gap_with_the_coupling_eV": 5.6, "valence_top_at": "zone-boundary point k = (1, 0, −0.5)", "conduction_bottom_at": "Γ", "valence_spin_splitting_meV": 0, "valence_spin_splitting_coefficient_α_eV_Å": 0, "conduction_spin_splitting_meV": 0, "conduction_spin_splitting_coefficient_α_eV_Å": 0}, "structure": {"cell": {"a": 10.058, "b": 3.084, "c": 5.347, "beta": 122.11}, "sites": [["Mg", "2a", 0, 0, 0], ["Zn", "2d", 0, 0.5, 0.5], ["F", "4i", 0.1121, 0, 0.4399], ["F", "4i", 0.3891, 0, 0.0501]], "relaxed_in": "r²SCAN+rVV10", "starting_structure": "a calculated one from the Alexandria database"}, "ground_state": {"method": "r²SCAN+rVV10", "program": "dft", "energy_above_hull_meV_per_atom": 122, "magnetic_order": "none"}, "notes_on_the_results": {"notes": ["Without the coupling, neither edge is a threefold level that lies clear of the other bands, so no split-off energy is given.", "The remaining notes are on the crystal's structure and ground state.", "Another structure of this formula, one from Alexandria in space group Pnc2, lies 117 meV per atom below the crystal."]}, "run_times": {"this_property": ["r²SCAN single point, 2 runs (6 atoms): 7 s (135 k-points) and 9 s (560 k-points) on 4 vCPUs.", "r²SCAN single point with band energies, 2 runs (6 atoms, 135 k-points): 5 s (bands at 20 k-points) and 9 s (bands at 242 k-points) on 4 vCPUs (AMD EPYC).", "r²SCAN+SOC single point with band energies (6 atoms, 135 k-points, with a search for the band edges over many further k-points): 8 s on 16 vCPUs (AMD EPYC).", "Together these used 4.1 vCPU-minutes."]}}